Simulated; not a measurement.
{"what": "The passage of one Ru atom through monolayer 1T-PtS₂ with one S vacancy in the upper face.", "series": ["Metals through monolayer 1T-PtS₂ with one S vacancy in the upper face (the metal changes)", "Ru through openings in monolayer 1T-PtS₂ (the opening changes)", "Ru through sheets with one chalcogen vacancy in the upper face (the sheet changes)"], "method": "Plane-wave PAW DFT in our DFT code, with a smooth cutoff about 570 eV, Gaussian smearing of 0.01 eV, a dipole correction and a search for lower electronic states at each minimum and top. Structures, and every value that names no other method, are from r²SCAN+rVV10 on Γ alone, at its own lattice constant. The values of HSE06+rVV10, rev-vdW-DF2, RPBE are single points at those structures, and not their own minima or saddles. HSE06's rVV10 has our DFT code's own fitted damping. RPBE has no dispersion. VASP 6.6.1 repeated r²SCAN+rVV10's single points with its own PAW datasets, at 600 eV. Each value under energies includes the change that r²SCAN+rVV10 gave on a Γ-centred 3×3 k-mesh. The periodic cell is neutral, with one guest, and the sheet free-standing, with no substrate, metal film or field. Energies are static, with no zero-point or thermal terms, and with collinear spin and no spin–orbit coupling.", "search": "The learned potential PET-MAD-S 1.6 proposed the structures: it dropped the atom on up to ten spots of each face (or of one, where they're alike) and put it at 16 random places in the sheet, all within 2.6 Å of the defect's middle, and relaxed 12 ways through, of which 3 had their minima relaxed in DFT. The minima and tops given here were then relaxed in r²SCAN+rVV10, with every atom free and the cell fixed, the tops by a climbing elastic band. The atom was also dropped into the widest channel in r²SCAN+rVV10 itself. The path is the lowest over all those hops, which may be joined through copies by symmetry. Hops that looked far lower than the highest weren't climbed. No path was tried on which the atom stays behind in place of one of the sheet's, so a lower route may exist.", "lab_check": "The barriers are unchecked, as we found no measured one for a metal's passage through a known opening. Against related measurements, mostly on supported sheets or bulk crystals, r²SCAN+rVV10 missed two of our marks. Taking a top under the free atom's energy plus 0.3 eV as passable, it gave 4 of 5 reported outcomes (3 of them inferred with DFT's help), but not the only one that was blocked, Au at bilayer silica. For K on graphene it gave a binding 46% (0.46 eV) stronger, and a height just over 7% lower, than those on graphite, against marks of 25% and 7%. It met our marks on 6 bond lengths in graphene's holes (1.2% off on average; 4 are EXAFS fits of N-doped carbon powders) and on adatoms' sites and magnetism (5 of 6 right, but not Co's site).", "known_errors": "The search can miss a lower path or minimum. A second one, with other random starts and twice the effort, moved 5 of 58 random cases' barriers by over 0.1 eV: one down by 0.4 eV (53%), and four up by 8 to 14%. Another learned potential led DFT to a barrier over 0.1 eV lower in 2 of 27 (by 4 to 5%), and to such a deeper minimum in 1 of 28 (by 7% of its binding). Cells about twice as large moved 10 barriers by 0.05 eV on average (1.5% of their mean, but 45% of the smallest), and their binding energies by up to 7%, though the cases that depend most on the k-mesh weren't among them. In 4 cases VASP, on the same structures, differed by up to 0.02 eV in the barrier (at most 8%) and up to 0.13 eV in the binding energy (29% of that one).", "definitions": "A minimum counts if the guest has pulled none of the sheet's atoms from its place and lies within 3.4 Å of the defect's axis, or else only where no other was found. A landing is the lowest such one that an atom dropped from that side relaxed into, which can lie within the sheet, or at which the proposed paths stopped at over 1.8 Å from the middle on that side, if the way from there has the same top. A barrier is the path's top over that landing, so it leaves out the energy to get away again afterwards. The binding energy is the free atom's and the empty sheet's, less that of the deepest minimum that counts, which needn't lie on the path. A height is over the sheet's middle plane, as that lies about the atom. The solid metal is hcp Ru.", "empty_sheet": {"cell": "Pt16S31", "unstrained_lattice_constant_A": 3.524, "faces_are_alike": false, "widest_straight_channel_radius_to_the_nuclei_A": 1.98, "cell_moment_muB": {"r²SCAN+rVV10": 0.0, "HSE06+rVV10": 0.0, "rev-vdW-DF2": 0.0, "RPBE": 0.0, "r²SCAN+rVV10 in VASP": 0.0}, "highest_filled_and_lowest_empty_level_from_the_upper_vacuum_eV": {"r²SCAN+rVV10": [-6.29, -5.02], "HSE06+rVV10": [-6.51, -4.86]}, "about": "This is the lowest form that was found from starts near the plain cut. One whose atoms have hopped to other sites could be lower.", "largest_move_as_the_opening_relaxed_A": 0.09}, "free_atom_moment_muB": {"r²SCAN+rVV10": 4.0, "HSE06+rVV10": 4.0, "rev-vdW-DF2": 4.0, "RPBE": 4.0, "r²SCAN+rVV10 in VASP": 4.0}, "outcome": "On the way from below the atom meets a trap, out of which it has to climb about 1.8 eV in r²SCAN+rVV10, more than the barrier from that side. In r²SCAN+rVV10 the cell's moment is 2 μB at the upper landing and 0 at the top, so the barrier assumes that the spin changes freely on the way.", "energies": {"barrier_from_above_eV": {"r²SCAN+rVV10": 2.32, "HSE06+rVV10": 2.65, "rev-vdW-DF2": 1.61, "RPBE": 1.79, "r²SCAN+rVV10 in VASP": 2.33}, "barrier_from_below_eV": {"r²SCAN+rVV10": 1.44, "HSE06+rVV10": 1.64, "rev-vdW-DF2": 1.18, "RPBE": 1.48, "r²SCAN+rVV10 in VASP": 1.46}, "binding_energy_eV": {"r²SCAN+rVV10": 4.96, "HSE06+rVV10": 4.73, "rev-vdW-DF2": 4.81, "RPBE": 3.74, "r²SCAN+rVV10 in VASP": 4.95}, "top_over_the_free_atom_eV": {"r²SCAN+rVV10": -2.64, "HSE06+rVV10": -2.08, "rev-vdW-DF2": -3.2, "RPBE": -1.95, "r²SCAN+rVV10 in VASP": -2.62}, "deepest_minimum_over_the_solid_metal_eV": {"r²SCAN+rVV10": 1.71}, "top_over_the_solid_metal_eV": {"r²SCAN+rVV10": 4.03}, "deepest_minimum_over_an_adatom_on_the_perfect_sheet_eV": {"r²SCAN+rVV10": -1.76, "HSE06+rVV10": -2.07, "rev-vdW-DF2": -1.15, "RPBE": -1.04}, "top_over_an_adatom_on_the_perfect_sheet_eV": {"r²SCAN+rVV10": 0.56, "HSE06+rVV10": 0.58, "rev-vdW-DF2": 0.45, "RPBE": 0.74}}, "agreement": {"barrier_from_above": "The 4 functionals span 1.04 eV (45% of r²SCAN+rVV10's value), and agree on the sign.", "binding_energy": "The 4 functionals span 1.22 eV (25% of r²SCAN+rVV10's value), and agree on the sign.", "top_over_the_free_atom": "The 4 functionals span 1.25 eV (47% of r²SCAN+rVV10's value), and agree on the sign."}, "rates": {"about": "log₁₀ of the passages a second of an atom at the upper landing, by Arrhenius's law with an assumed, and not calculated, attempt frequency of 10¹³ per second. It leaves out getting away on the far side, and the atom's leaving by easier ways.", "at_100_C": {"r²SCAN+rVV10": -18.3, "HSE06+rVV10": -22.8, "rev-vdW-DF2": -8.7, "RPBE": -11.2, "spread_in_decades": 14.0}, "at_400_C": {"r²SCAN+rVV10": -4.4, "HSE06+rVV10": -6.8, "rev-vdW-DF2": 0.9, "RPBE": -0.4, "spread_in_decades": 7.8}}, "landing_from_above": {"height_A": 1.4, "nearest_neighbours_A": {"Pt": [2.5, 2.5, 2.5]}, "guest_hirshfeld_moment_muB": 1.99, "guest_bader_charge_e": 0.52, "largest_move_of_a_sheet_atom_A": 0.11, "cell_moment_muB": {"r²SCAN+rVV10": 2.0, "HSE06+rVV10": 2.0, "rev-vdW-DF2": 2.0, "RPBE": 2.0, "r²SCAN+rVV10 in VASP": 2.0}, "highest_filled_and_lowest_empty_level_from_the_upper_vacuum_eV": {"r²SCAN+rVV10": [-5.75, -4.66], "HSE06+rVV10": [-6.56, -4.24]}}, "landing_from_below": {"height_A": -2.4, "nearest_neighbours_A": {"S": [2.21, 2.32, 2.32], "Pt": [2.65]}, "guest_hirshfeld_moment_muB": 1.57, "guest_bader_charge_e": 0.59, "sheet_bonds_opened": ["Pt–S from 2.40 to 3.12 Å"], "largest_move_of_a_sheet_atom_A": 0.45, "cell_moment_muB": {"r²SCAN+rVV10": 2.0, "HSE06+rVV10": 2.0, "rev-vdW-DF2": 2.0, "RPBE": 2.0, "r²SCAN+rVV10 in VASP": 2.0}, "highest_filled_and_lowest_empty_level_from_the_upper_vacuum_eV": {"r²SCAN+rVV10": [-5.93, -5.19], "HSE06+rVV10": [-6.18, -5.08]}}, "top_of_the_path": {"height_A": 0.42, "nearest_neighbours_A": {"S": [2.26, 2.26, 2.42], "Pt": [2.61, 2.67, 2.7]}, "guest_hirshfeld_moment_muB": 0.0, "guest_bader_charge_e": 0.57, "sheet_bonds_opened": ["Pt–S from 2.34 to 3.04 Å", "Pt–S from 2.40 to 3.00 Å", "Pt–S from 2.34 to 3.11 Å", "Pt–S from 2.37 to 3.08 Å"], "sheet_bonds_made": ["Pt–Pt from 3.55 to 2.65 Å", "Pt–Pt from 3.55 to 2.60 Å"], "largest_move_of_a_sheet_atom_A": 1.4, "cell_moment_muB": {"r²SCAN+rVV10": 0.0, "HSE06+rVV10": 0.0, "rev-vdW-DF2": 0.0, "RPBE": 0.0, "r²SCAN+rVV10 in VASP": 0.0}, "highest_filled_and_lowest_empty_level_from_the_upper_vacuum_eV": {"r²SCAN+rVV10": [-5.89, -5.36], "HSE06+rVV10": [-6.24, -5.26]}, "energy_of_bending_the_sheet_alone_eV": 4.81}, "path": {"about": "From above to below, in r²SCAN+rVV10, without the finer mesh. Energies count from the landing from above, and the images' include the smearing's entropy.", "steps": [{"minimum_eV": 0.0, "height_A": 1.4, "nearest_neighbours_A": {"Pt": [2.5, 2.5, 2.5]}}, {"hop": "climbed", "top_eV": 1.99, "images_height_A": [1.4, 1.35, 1.39, 1.34, 0.64], "images_eV": [0.0, 0.94, 1.99, 1.5, 1.12], "images_cell_moment_muB": [2.0, 2.0, 4.0, 0.0, 0.0]}, {"minimum_eV": 1.12, "height_A": 0.64, "nearest_neighbours_A": {"S": [2.24, 2.3, 2.32], "Pt": [2.52, 2.97]}}, {"hop": "climbed", "top_eV": 2.18, "images_height_A": [0.64, 0.31, 0.7, 0.5, 0.42, 0.27, 0.21], "images_eV": [1.12, 1.7, 1.98, 1.71, 2.18, 1.88, 1.61], "images_cell_moment_muB": [0.0, 0.0, 0.0, 0.0, 0.0, 0.0, 0.0], "its_dips_relaxed": [{"minimum_eV": 1.36, "height_A": -0.37, "nearest_neighbours_A": {"Pt": [2.31], "S": [2.33, 2.34, 2.35, 2.35]}}]}, {"minimum_eV": 1.61, "height_A": 0.21, "nearest_neighbours_A": {"S": [2.24, 2.31, 2.38], "Pt": [2.58, 2.71, 2.73]}}, {"hop": "climbed", "top_eV": 1.95, "images_height_A": [0.21, 0.08, 0.24, -0.16, -0.59], "images_eV": [1.61, 1.95, 1.18, 1.1, 0.42], "images_cell_moment_muB": [0.0, 0.0, 0.0, 0.0, 0.0]}, {"minimum_eV": 0.42, "height_A": -0.59, "nearest_neighbours_A": {"S": [2.18, 2.18, 2.24], "Pt": [2.41]}}, {"hop": "climbed", "top_eV": 1.22, "images_height_A": [-0.59, -0.72, -0.93, -1.69, -1.7], "images_eV": [0.42, 0.57, 1.14, 1.22, 1.17], "images_cell_moment_muB": [0.0, 0.0, 0.0, 2.0, 0.0]}, {"minimum_eV": 1.17, "height_A": -1.7, "nearest_neighbours_A": {"S": [2.19, 2.26, 2.26], "Pt": [2.46]}}, {"hop": "climbed", "top_eV": 1.56, "images_height_A": [-1.7, -2.08, -2.2, -2.25, -2.4], "images_eV": [1.17, 1.56, 1.36, 1.21, 0.94], "images_cell_moment_muB": [0.0, 2.0, 2.0, 2.0, 2.0]}, {"minimum_eV": 0.94, "height_A": -2.4, "nearest_neighbours_A": {"S": [2.21, 2.32, 2.32], "Pt": [2.65]}}], "crosses_this_far_from_the_axis_A": 1.0, "higher_paths_tops_eV": [2.48]}, "structures": {"about": "Cartesian positions in Å, from r²SCAN+rVV10, of the guest and of 24 of the sheet's atoms about its way.", "cell": [[14.094, 0.0, 0.0], [-7.047, 12.206, 0.0], [0.0, 0.0, 16.0]], "empty": ["Pt -1.71 0.99 -0.07", "S -1.75 -1.01 -1.29", "S -1.72 3.00 1.23", "S -3.53 2.04 -1.23", "Pt 1.75 -5.07 0.02", "Pt 0.00 -1.98 -0.07", "S 1.73 -2.99 1.23", "S 0.00 -4.08 -1.23", "Pt 1.71 0.99 -0.07", "S 3.46 -0.01 1.23", "S 1.75 -1.01 -1.29", "Pt 0.00 4.06 -0.02", "S 1.72 3.00 1.23", "S 0.00 2.02 -1.29", "Pt 3.51 -2.03 -0.02", "S 3.51 -4.07 -1.25", "S 5.28 -1.01 -1.25", "S 3.53 2.04 -1.23", "S -3.46 -0.01 1.23", "S -5.28 -1.01 -1.25", "Pt -1.75 -5.07 0.02", "Pt -3.51 -2.03 -0.02", "S -1.73 -2.99 1.23", "S -3.51 -4.07 -1.25"], "landing_from_above": ["Ru 0.00 0.00 1.38", "Pt -1.78 1.03 -0.04", "S -1.75 -1.01 -1.25", "S -1.75 3.03 1.24", "S -3.61 2.08 -1.29", "Pt 1.76 -5.09 0.01", "Pt 0.00 -2.06 -0.04", "S 1.75 -3.03 1.24", "S 0.00 -4.17 -1.30", "Pt 1.78 1.03 -0.04", "S 3.50 0.00 1.24", "S 1.75 -1.01 -1.25", "Pt 0.00 4.07 0.00", "S 1.75 3.03 1.24", "S 0.00 2.02 -1.25", "Pt 3.52 -2.03 0.00", "S 3.52 -4.07 -1.24", "S 5.28 -1.01 -1.24", "S 3.61 2.08 -1.29", "S -3.50 0.00 1.24", "S -5.29 -1.01 -1.24", "Pt -1.76 -5.09 0.01", "Pt -3.52 -2.03 0.00", "S -1.75 -3.03 1.24", "S -3.52 -4.07 -1.24"], "landing_from_below": ["Ru 0.00 -2.25 -2.26", "Pt -1.71 1.04 -0.06", "S -1.64 -1.06 -1.14", "S -1.73 3.03 1.23", "S -3.56 2.06 -1.26", "Pt 1.74 -5.07 -0.04", "Pt 0.00 -1.87 0.36", "S 1.77 -3.08 1.30", "S 0.00 -4.34 -1.53", "Pt 1.71 1.04 -0.06", "S 3.45 0.01 1.24", "S 1.64 -1.06 -1.14", "Pt 0.00 4.09 -0.01", "S 1.73 3.03 1.23", "S 0.00 2.06 -1.28", "Pt 3.50 -2.05 0.01", "S 3.51 -4.05 -1.26", "S 5.26 -1.01 -1.24", "S 3.56 2.06 -1.26", "S -3.45 0.01 1.24", "S -5.26 -1.01 -1.24", "Pt -1.74 -5.07 -0.04", "Pt -3.50 -2.05 0.01", "S -1.77 -3.08 1.30", "S -3.51 -4.05 -1.26"], "top_of_the_path": ["Ru 0.04 -0.85 0.37", "Pt -1.74 1.14 -0.05", "S -1.64 -0.90 -1.13", "S -1.71 3.10 1.31", "S -3.62 2.13 -1.25", "Pt 1.82 -5.25 -0.10", "Pt -0.02 -3.35 -0.36", "S 1.48 -2.58 1.25", "S 0.29 -4.66 -2.04", "Pt 1.75 1.15 -0.12", "S 3.44 0.10 1.21", "S 1.64 -0.87 -1.23", "Pt -0.01 4.15 0.03", "S 1.72 3.08 1.27", "S -0.02 2.17 -1.28", "Pt 3.42 -1.96 -0.02", "S 3.51 -4.04 -1.23", "S 5.25 -1.02 -1.22", "S 3.62 2.15 -1.28", "S -3.44 0.07 1.27", "S -5.24 -1.01 -1.19", "Pt -1.82 -5.16 0.15", "Pt -3.44 -1.99 0.04", "S -1.67 -3.02 1.25", "S -3.49 -4.06 -1.16"]}, "run_times": ["relaxation with r²SCAN+rVV10 in our DFT code (3 atoms): 8 s on 8 vCPUs (AMD EPYC).", "starting structures, relaxed by the learned potential PET-MAD-S 1.6 (47 atoms): 30 s on 4 vCPUs (AMD EPYC).", "r²SCAN+rVV10 relaxations in our DFT code, with searches for lower electronic states, 26 runs (47 to 48 atoms): 68 to 759 s each on 16 vCPUs (AMD EPYC, Intel Xeon).", "a search for resting places and paths, by the learned potential PET-MAD-S 1.6 (48 atoms): 987 s on 8 vCPUs (AMD EPYC).", "r²SCAN+rVV10 climbing elastic band in our DFT code, with a search for lower electronic states at its top, 8 runs (48 atoms): 733 to 1,529 s each on 16 vCPUs (AMD EPYC).", "single points in our DFT code, with searches for lower electronic states, by r²SCAN+rVV10, rev-vdW-DF2, RPBE, 5 runs (1 to 48 atoms): 85 to 948 s each on 16 vCPUs (AMD EPYC).", "HSE06+rVV10 single point in our DFT code, started from r²SCAN+rVV10's, with searches for lower electronic states, 5 runs (1 to 48 atoms): 16 to 94 s each on one H200.", "single points in our DFT code, with searches for lower electronic states, by r²SCAN+rVV10 (47 atoms): 178 s on 16 vCPUs (AMD EPYC).", "r²SCAN+rVV10 relaxation of the solid metal in our DFT code (2 atoms): 18 s on 8 vCPUs (AMD EPYC)."]}